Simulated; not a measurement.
{"formula": "C3H3LiMnO6", "space_group": "P2_13", "property": "band gap and magnetic moments under pressure", "method": {"name": "r²SCAN+U+rVV10 (U = 1.7 eV on Mn), from cells of slightly less and more volume with the shape and atoms relaxed, at 0 K", "program": "dft", "known_error": "In our tests of r²SCAN on nine mostly stiff crystals without moments, the gap's dE/d ln V was on average 1.0 eV from the measured one and its dE/dP 7 meV per GPa, though a soft crystal's error per GPa can be many times that, and those tests say nothing of a magnet's slopes."}, "notes": ["The remaining notes are on the crystal's structure and ground state.", "In our tests on oxides of divalent Mn or Ni, the gap in r²SCAN with a U was mostly too narrow, by up to 1.8 eV.", "r²SCAN+U+rVV10 can choose the wrong magnetic order, or give one to a crystal that really has none."], "caution": "The crystal's structure or ground state is in some doubt; see the notes after the results.", "structure": {"cell": {"a": 8.658}, "sites": [["Li", "4a", 0.0814, 0.0814, 0.0814], ["Mn", "4a", 0.6125, 0.6125, 0.6125], ["H", "12b", 0.0288, 0.4526, 0.7621], ["C", "12b", 0.0165, 0.2386, 0.4047], ["O", "12b", 0.0512, 0.1223, 0.3258], ["O", "12b", 0.0513, 0.8565, 0.1453]], "relaxed_in": "r²SCAN+U+rVV10 (U = 1.7 eV on Mn)", "starting_structure": "a calculated one from the Materials Cloud three-dimensional crystals database, as copied in the data set Massive Atomic Diversity"}, "values": {"gap_slope_with_pressure_meV_per_GPa": -213, "gap_slope_with_log_volume_eV": 3.77, "least_direct_gap_slope_with_log_volume_eV": 3.8, "log_moment_slope_with_log_volume": 0.01, "hydrostatic_bulk_modulus_GPa": 17.7}, "ground_state": {"method": "r²SCAN+U+rVV10", "program": "dft", "energy_above_hull_meV_per_atom": 141, "band_gap_eV": 3.68, "magnetic_order": "antiferromagnetic", "kind_of_order_is_decided_in_this_method": false}, "notes_on_the_results": {"notes": ["With 2% less and more volume (steps of 0.02 in ln V), and the shape and atoms relaxed, in the same magnetic order, the pressure changes by +0.34 and −0.37 GPa, which is a bulk modulus of 17.7 GPa.", "The r²SCAN+U+rVV10 gap changes by −71 meV when squeezed and by +80 meV when stretched, so dE/d ln V is 3.77 eV and dE/dP is −213.1 meV per GPa.", "The least direct gap changes by −71 meV when squeezed and by +81 meV when stretched, so its dE/d ln V is 3.80 eV and its dE/dP is −214.9 meV per GPa.", "The integral of the spin density's size, which is 0.36 μB per atom, changes by −0.03% when squeezed and by +0.03% when stretched, so d ln m/d ln V is 0.01.", "The remaining notes are on the crystal's structure and ground state.", "The magnetic order is undecided, since the lowest states are too close to rank with confidence.", "The gap depends on the order: in r²SCAN+U+rVV10 and on the same k-points, another state, with a net moment of 5.0 μB per formula unit, has a gap that is 0.09 eV narrower."]}, "run_times": {"this_property": ["r²SCAN+U+rVV10 relaxation in a fixed cell, 6 runs (56 atoms, 54 k-points, spin-polarised): from 2.0 min (4 steps) to 3.3 min (5 steps) on 16 vCPUs (AMD EPYC), summing to 16 min.", "r²SCAN+U+rVV10 single point with band energies, 3 runs (56 atoms, 54 k-points, spin-polarised): from 96 s to 2.0 min (both of those: bands at 55 k-points) on 16 vCPUs (AMD EPYC), summing to 5.2 min.", "Together these used 5.5 vCPU-hours."]}}